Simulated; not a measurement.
{"formula": "KH2PO4", "space_group": "I-42d", "property": "effective masses", "method": {"name": "r²SCAN without spin–orbit coupling or phonons, as the bare bands' conductivity masses, averaged over each edge's carriers at 300 K", "program": "The DFT code and BoltzTraP2 26.3.1", "known_error": "We have no test on bands as narrow as its holes', whose masses depend strongly on the functional, and whose real carriers often hop as small polarons, while in our tests the electrons' masses of 12 semiconductors were 8% off HSE06's."}, "notes": ["A carrier's mass is the harmonic mean over directions.", "The distance to the next band is the least at one k-point, among the states within 0.1 eV of the edge.", "Coordinates of k are in the reciprocal axes of the conventional cell.", "The remaining notes are on the crystal's structure and ground state.", "A measured crystal that otherwise matches it is reported with a distortion to a lower symmetry, which the calculated one lacks.", "A real form can lie above another if it is made at high pressure or temperature. DFT can also misrank two forms, as r²SCAN puts rutile above anatase, and hcp Co above bcc.", "The gap in r²SCAN is typically 20 to 30% too narrow, by our tests."], "structure": {"cell": {"a": 7.399, "c": 6.93}, "sites": [["K", "4a", 0, 0, 0], ["H", "8d", 0.3543, 0.25, 0.125], ["P", "4b", 0, 0, 0.5], ["O", "16e", 0.0879, 0.6475, 0.8768]], "relaxed_in": "r²SCAN", "starting_structure": "a calculated one from the Materials Project"}, "values": {"electron_mass_mₑ": 0.52, "electron_masses_by_direction_mₑ": {"in the ab plane": 0.51, "along c": 0.55}, "electron_density_of_states_mass_mₑ": 0.52, "effective_density_of_conduction_states_at_300_K_per_cm3": 9.3e+18, "conduction_bottom_at": "Γ", "distance_to_the_next_conduction_band_eV": 2.32, "hole_mass_mₑ": 20, "hole_masses_by_direction_mₑ": {"in the ab plane": 19, "along c": 21}, "hole_density_of_states_mass_mₑ": 27, "effective_density_of_valence_states_at_300_K_per_cm3": 3.5e+21, "valence_top_at": "near k = (0.28, 0.28, 0)", "distance_to_the_next_valence_band_eV": 0.0}, "ground_state": {"method": "r²SCAN", "program": "dft", "energy_above_hull_meV_per_atom": 10, "magnetic_order": "none"}, "notes_on_the_results": {"notes": ["The remaining notes are on the crystal's structure and ground state.", "The crystal lies 10 meV per atom above another structure of this formula, a measured one (COD 1008175) in space group Fdd2."]}, "run_times": {"this_property": ["r²SCAN single point with band energies, 4 runs (16 atoms, 45 k-points): from 8 s (bands at 1 k-point) to 20 s (bands at 56 k-points) on 4 vCPUs (AMD EPYC), summing to 47 s.", "r²SCAN single point with band energies, 3 runs (16 atoms, 45 k-points): from 13 s (bands at 157 k-points) to 23 s (bands at 320 k-points) on 16 vCPUs (AMD EPYC), summing to 50 s.", "BoltzTraP2, band interpolation and Boltzmann transport (16 atoms, 6 bands, 220 irreducible k-points): 11 s on 4 vCPUs (AMD EPYC).", "Together these used 17 vCPU-minutes."]}}